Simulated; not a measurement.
{"formula": "CuGaTe2", "space_group": "I-42d", "property": "relaxed structure and ground state", "method": {"name": "MS2", "program": "VASP 6.6.1", "in_general": "The crystal is relaxed with density functional theory in VASP, a plane-wave PAW code, using MS2, a meta-GGA functional, with spin. DFT starts from a learned potential's guess (PET-MAD or PET-OMat) where that lies near the starting structure, and from the starting structure too where the guess goes far. A few collinear magnetic orders are tried wherever a moment survives, and the relaxation keeps the starting symmetry unless such an order lowers it. All this is at 0 K, for perfectly ordered crystals, without zero-point energy, spin–orbit coupling, a Hubbard U or long-range dispersion forces. VASP gives the energies, forces and stresses, and our own optimiser moves the atoms and the cell, with the stress corrected for the finite cutoff. In our tests, runs on one structure settled in states up to 0.17 eV per atom apart, and volumes were up to 8% too small.", "caveats": ["Spin–orbit coupling, which is left out, may narrow or close this gap. In our tests on 257 tellurides, pooled over methods from PBE and r²SCAN to hybrids and G₀W₀, it took 0.2 eV off the gap in the median, and up to 0.6."]}, "structure": {"cell": {"a": 5.984, "c": 11.945}, "sites": [["Cu", "4a", 0, 0, 0], ["Ga", "4b", 0, 0, 0.5], ["Te", "8d", 0.2354, 0.25, 0.125]], "relaxed_in": "MS2", "starting_structure": "a calculated one from the Materials Project", "before_relaxation": {"space_group": "I-42d", "cell": {"a": 6.025, "c": 12.025}, "sites": [["Cu", "4a", 0, 0, 0], ["Ga", "4b", 0, 0, 0.5], ["Te", "8d", 0.2386, 0.25, 0.125]]}}, "values": {"volume_Å3_per_atom": 26.73, "density_g_per_cm3": 6.03, "formation_energy_eV_per_atom": -0.242, "band_gap_eV": 0.6, "least_direct_gap_eV": 0.6, "magnetic_order": "none"}, "measured": ["Measured at an unlisted temperature: a = 5.994 Å and c = 11.910 Å (Hahn et al., Zeitschrift für anorganische und allgemeine Chemie 271, 153, 1953; COD 1542204). The relaxed volume is the same. Only the cell is compared, since that entry's coordinates are uncertain."], "notes_on_the_results": {"notes": ["Relaxed CuGaTe₂: space group I-42d, 8 atoms in the primitive cell, 26.73 Å³ per atom, 6.03 g/cm³", "Neighbours: Cu has 4 Te at 2.54 Å [CuTe₄ tetrahedron]. Ga has 4 Te at 2.64 Å [GaTe₄ tetrahedron]. Te has 2 Cu at 2.54 Å and 2 Ga at 2.64 Å.", "Formation energy: −0.242 eV per atom, from fcc Cu (space group Fm-3m), α-Ga (space group Cmce) and trigonal Te (space group P3_121).", "Magnetism: no moments survive from a start with parallel spins.", "Band gap (MS2): 0.60 eV, direct, at Γ. Spin–orbit coupling, which is left out, may narrow or close this gap. In our tests on 257 tellurides, pooled over methods from PBE and r²SCAN to hybrids and G₀W₀, it took 0.2 eV off the gap in the median, and up to 0.6."]}, "run_times": {"this_calculation": ["VASP, MS2 single point, 3 runs (8 atoms): from 3.3 min (3×3×3 k-mesh, spin-polarised, light settings) to 6.0 min (128 k-points) on 4 vCPUs (AMD EPYC), summing to 14 min.", "The learned potential PET-OMat, finite-difference Hessian to precondition DFT's relaxation (8 atoms): 15 s on 4 vCPUs (Intel Xeon).", "VASP, MS2 relaxation (8 atoms, 75 k-points, 3 steps): 6.2 min on 16 vCPUs (AMD EPYC).", "VASP, MS2 single point with band energies (8 atoms, 5×5×5 k-mesh, bands at 83 k-points): 4.5 min on 16 vCPUs (AMD EPYC).", "Together these used 3.8 vCPU-hours."]}}